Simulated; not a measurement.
{"formula": "Tl6MoO12", "space_group": "R-3", "property": "relaxed structure and formation energy", "method": {"name": "r²SCAN", "program": "our DFT code", "known_error": "On oxides and halides in our tests, it missed measured formation enthalpies by 0.07 eV per atom and volumes by 1% on average. Its competing phases and elements may have used any of our builds. Put on one zero, their energies agreed within 0.13 meV per atom in nine of ten, but about one magnetic run in fifty ended in another state."}, "notes": ["A learned potential took the relaxation's first steps, and DFT finished it. No distortion of lower symmetry was looked for, except any that an order of spins or orbitals brings, so the crystal may be unstable against one.", "The values with spin–orbit coupling rest on a further run, with no atom moved. All the others leave it out. In our tests on six compounds, our DFT code and VASP differed by 0.01 eV per atom on average in the coupling's effect on the formation energy.", "The hull is built from a list of measured and predicted phases of these elements, in the same method. Most of those were relaxed by a learned potential and then loosely by DFT, which in a few left the potential's cell as it was.", "In our tests the cohesive energies of 22 transition metals missed by 0.4 eV per atom on average, and a compound carries its elements' errors in proportion.", "Without spin–orbit coupling, which lowers free atoms of Tl, Pb, Bi and Po, the cohesive energy is too high.", "A label such as O1 counts that element's sites, in the structure's order.", "The formation energy is relative to hcp Tl, bcc Mo and O₂ molecules.", "Our list of phases has no other structure of this formula, so none was compared."], "caution": "Some of these results are doubtful; see the notes after them.", "structure": {"cell": {"a": 9.762, "c": 9.397}, "sites": [["Tl", "18f", 0.0421, 0.2561, 0.652], ["Mo", "3a", 0, 0, 0], ["O", "18f", 0.0201, 0.2225, 0.397], ["O", "18f", 0.0251, 0.175, 0.8862]], "relaxed_in": "r²SCAN", "before_relaxation": {"source": "a calculated one from the Alexandria database", "space_group": "R-3", "cell": {"a": 9.918, "c": 9.537}, "sites": [["Tl", "18f", 0.0413, 0.2553, 0.6512], ["Mo", "3a", 0, 0, 0], ["O", "18f", 0.0201, 0.2227, 0.3976], ["O", "18f", 0.0234, 0.1745, 0.886]]}}, "values": {"formation_energy_eV_per_atom": -1.046, "energy_above_hull_meV_per_atom": 11, "cohesive_energy_eV_per_atom": 3.79, "band_gap_eV": 0.65, "gap_is_direct": false, "least_direct_gap_eV": 0.67, "density_g_per_cm3": 9.73, "volume_Å3_per_atom": 13.6, "magnetic_order": "none", "formation_energy_with_spin_orbit_eV_per_atom": -1.014, "band_gap_with_spin_orbit_eV": 0.64, "least_direct_gap_with_spin_orbit_eV": 0.66, "dimensions_of_bonding": 3, "is_polar": false, "nearest_neighbours_Å": {"Mo–O": 1.92, "Tl–O": 2.12}, "neighbours": {"Tl": "7 O (6 at 2.12 to 2.41 and 1 at 2.74 Å)", "Mo": "6 O at 1.92 Å [MoO₆ octahedron]", "O1": "4 Tl at 2.12 to 2.41 Å", "O2": "1 Mo at 1.92 Å and 3 Tl (1 at 2.32, 1 at 2.40 and 1 at 2.74 Å)"}, "shortest_distances_of_other_pairs_Å": {"Tl–Tl": 3.55, "Tl–Mo": 3.57}, "lowest_mixture_of_other_formulas": [{"formula": "Tl2O3", "space_group": "Ia-3", "share_of_atoms": 0.724, "formation_energy_eV_per_atom": -0.783, "structure_is_from": "the Materials Project"}, {"formula": "Tl2Mo4O13", "space_group": "Pbca", "share_of_atoms": 0.25, "formation_energy_eV_per_atom": -1.958, "structure_is_from": "the Materials Project"}, {"formula": "O2", "space_group": "C2/m", "share_of_atoms": 0.026, "formation_energy_eV_per_atom": -0.028, "structure_is_from": "the Materials Project"}], "energy_above_that_mixture_meV_per_atom": 11}, "notes_on_the_results": {"notes": ["With a gap as narrow as this crystal's, r²SCAN can put the wrong valley lowest, as it does in Ge.", "Through its 7 O, Tl shares edges with 8 Tl and 1 Mo, and corners with 2 Tl and 1 Mo. Through its 6 O, Mo shares edges with 6 Tl, and corners with 6 Tl.", "The relaxed crystal is itself among the listed phases, one built by analogy.", "No moments survive from a start with parallel spins.", "The band gap is indirect, from a point near k = (0.17, 0, 0.13) to Γ. At their nearest, the two edges' k-points lie 0.15 Å⁻¹ apart. The least direct gap lies at Γ. Here k is in the reciprocal axes of the conventional cell.", "At its size, the gap in r²SCAN is typically 20 to 40% too narrow, by our tests, and can be under half the real one."]}, "run_times": {"relaxation_and_ground_state": ["The learned potential PET-MAD, first guess at the structure, which DFT may not use (19 atoms): 12 s on 4 vCPUs (AMD EPYC).", "Our DFT code, r²SCAN single point, 3 runs (19 atoms): from 16 s (54 k-points) to 29 s (160 k-points) on 4 vCPUs (Intel Xeon), summing to 74 s.", "Our DFT code, r²SCAN relaxation (19 atoms, 81 k-points, 5 steps): 9 s on 16 vCPUs (Intel Xeon).", "Our DFT code, r²SCAN single point with band energies (19 atoms, 100 k-points, bands at 109 k-points): 17 s on 16 vCPUs (Intel Xeon).", "Our DFT code, r²SCAN single point with band energies (19 atoms, 100 k-points, bands at 18 k-points): 27 s on 4 vCPUs (Intel Xeon).", "Our DFT code, r²SCAN+SOC single point with band energies (19 atoms, 54 k-points, bands at 10 k-points): 18 s on 16 vCPUs (Intel Xeon).", "Together these used 19 vCPU-minutes."]}}